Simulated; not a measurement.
{"material": "amorphous Si₆₅Zn₁₇Al₁₀B₈ oxide", "family": "silicate glasses and oxynitrides", "design": {"base": "Si", "second": "Al", "second_percent": 10, "third": "Zn", "third_percent": 17, "fourth": "B", "fourth_percent": 8, "nitrogen": 0}, "nominal_atomic_percent": {"Al": 3.65, "B": 2.92, "O": 63.5, "Si": 23.72, "Zn": 6.2}, "method": "One cell of this glass, which learned potentials quenched from the melt and DFT then relaxed. One cell's values scatter about the glass's. Springs kept the hot anions from pairing. So fast a quench leaves more disorder than a real glass has, and the composition may really crystallise or unmix. VASP then calculated the cells in r²SCAN+rVV10 at one k-point, without spin. A cell counts as relaxed if no force is over 0.15 eV/Å. A learned potential proposes how the ions follow a strain or a field, and directions in which it slides are pinned. That can leave one cell's modulus a fifth too high. The moduli are Voigt's averages, an upper bound. Neighbours are counted within 1.32 times the cation's usual distance to its three nearest anions, and their means are over the cations. The mean bond length averages each kind of bond's median. The formation energy is from the elements' crystals and molecules, whose runs had their own cutoff and k-meshes, with no correction. The electrons' responses are plain r²SCAN's. The spectrum is of independent electrons on a finer mesh, with the empty bands raised by HSE06's shift. Tauc's line is fitted where α is 30,000 to 200,000 per cm, and no gap is given where it ends well below the cells' lowest transitions. The index is at 633 nm, from ε∞ in a finite field, with that spectrum's dispersion.", "check_against_measurements": {"summary": "Against measurements on dense films and bulk glasses of oxides and oxynitrides, this method's mean error, and its root-mean-square error in a change, were: density 1% low and 5% (45 cases); Young's modulus 18% low and 21% (29 cases); index 1% high and 3% (34 cases); dielectric constant κ 3% low and 37% (76 cases); Tauc gap 13% low and 23% (31 cases, and 1 with no value). Over amorphous materials of all sorts, they were 1% high and 2% for 50 bond lengths, and 1% high and 13% for 53 coordination numbers. No formation energy or thermal conductivity was compared.", "properties": {"density": {"bar": "met", "least_change_taken_as_resolved": "12%"}, "Young's modulus": {"bar": "missed, with an error in a change of 21% (23% among films), against a bar of 11% and 64% for predicting no change", "least_change_taken_as_resolved": "26%"}, "refractive index": {"bar": "missed, with an error in a change of 4.1% among films, against a bar of 3.5% and 19% for predicting no change", "least_change_taken_as_resolved": "7%"}, "dielectric constant κ": {"bar": "missed, with an error in a change of 37% (45% among films), against a bar of 15% and 90% for predicting no change", "least_change_taken_as_resolved": "57%"}, "Tauc gap": {"bar": "missed, with an error in a change of 23%, against a bar of 9% and 39% for predicting no change", "least_change_taken_as_resolved": "26%"}, "mean bond length": {"bar": "missed, with an error in a change of 2.7% among films, against a bar of 2% and 22% for predicting no change", "least_change_taken_as_resolved": "4%"}, "mean coordination number": {"bar": "missed, with an error in a change of 13% (15% among films), against a bar of 10% and 69% for predicting no change", "least_change_taken_as_resolved": "17%"}}}, "atoms_in_the_cell": {"Al": 3, "B": 3, "O": 63, "Si": 24, "Zn": 6}, "density_g_per_cm3": 2.653, "youngs_modulus_gpa": 61.555, "mean_coordination": 3.917, "mean_bond_length_angstrom": 1.678, "formation_energy_ev_per_atom": -2.783, "static_dielectric_constant": 5.516, "refractive_index": 1.535, "tauc_gap_ev": 5.641, "bulk_modulus_gpa": 36.874, "shear_modulus_gpa": 25.191, "electronic_dielectric_constant": 2.328, "hse06_gap_between_levels_at_gamma_ev": 5.751, "failures": [], "structure_from_the_learned_potential": {"cubic_cell_side_angstrom": 11.198, "positions_angstrom": {"Al": [[8.455, 9.868, 9.943], [7.062, 9.386, 4.092], [4.337, 8.883, 2.811]], "B": [[1.166, 4.302, 10.276], [1.182, 11.14, 8.351], [2.977, 1.489, 2.579]], "O": [[0.609, 10.175, 2.407], [2.465, 8.276, 6.49], [6.503, 5.243, 3.18], [0.318, 7.944, 1.004], [9.511, 2.111, 0.552], [5.067, 0.693, 0.112], [10.823, 7.691, 9.581], [2.06, 10.673, 9.273], [6.051, 9.125, 7.374], [5.63, 3.231, 0.468], [3.226, 10.833, 6.369], [4.295, 5.012, 4.498], [2.704, 3.098, 5.589], [0.751, 1.228, 8.436], [7.924, 9.405, 5.572], [8.592, 9.367, 8.276], [5.277, 9.475, 4.229], [10.931, 3.454, 2.447], [7.912, 2.32, 6.651], [1.982, 4.913, 2.299], [5.481, 3.68, 9.106], [6.126, 3.198, 4.904], [9.373, 3.772, 4.916], [1.649, 5.565, 10.468], [0.827, 10.337, 7.294], [6.779, 1.418, 1.942], [9.152, 8.792, 0.034], [5.138, 9.638, 1.474], [4.267, 1.889, 2.359], [9.025, 1.858, 3.004], [1.846, 6.205, 7.957], [7.074, 6.45, 1.006], [11.193, 7.283, 6.378], [9.243, 0.17, 10.048], [7.186, 0.851, 4.564], [7.285, 7.965, 2.993], [2.133, 5.785, 5.495], [6.652, 5.694, 5.656], [9.602, 6.214, 0.251], [8.543, 4.753, 7.303], [0.93, 3.535, 0.172], [8.558, 4.279, 1.673], [2.221, 9.75, 0.452], [2.475, 8.01, 9.744], [2.608, 8.323, 2.567], [9.817, 2.635, 9.305], [3.995, 5.884, 9.439], [7.587, 4.636, 10.466], [7.919, 10.436, 2.85], [1.943, 2.225, 2.127], [4.364, 9.735, 10.095], [10.581, 2.99, 6.972], [0.341, 0.982, 4.313], [0.943, 3.792, 9.022], [7.393, 2.066, 10.089], [6.915, 9.93, 10.858], [6.27, 5.936, 8.177], [4.152, 4.723, 7.07], [8.172, 7.309, 7.086], [4.848, 7.133, 2.577], [2.734, 0.334, 3.28], [1.388, 9.831, 4.76], [5.421, 1.116, 6.381]], "Si": [[6.525, 3.411, 10.308], [7.757, 0.849, 3.066], [1.964, 9.802, 6.246], [8.241, 5.398, 0.536], [1.404, 8.994, 1.624], [7.423, 5.884, 7.06], [5.919, 4.749, 4.59], [9.474, 2.972, 1.883], [1.24, 3.638, 1.766], [7.588, 8.893, 7.063], [5.365, 10.296, 0.023], [6.417, 6.682, 2.469], [1.522, 6.916, 6.546], [2.474, 6.455, 9.394], [10.342, 7.641, 11.081], [4.942, 5.061, 8.439], [1.18, 11.018, 3.685], [2.763, 9.527, 10.153], [8.97, 1.702, 10.288], [6.665, 1.883, 5.707], [11.164, 2.631, 8.443], [9.09, 3.473, 6.45], [3.236, 4.595, 5.728], [5.4, 1.816, 1.221]], "Zn": [[10.72, 2.581, 4.446], [3.548, 1.52, 6.033], [7.792, 9.121, 1.373], [10.162, 7.803, 7.838], [3.167, 6.162, 2.871], [5.056, 10.195, 6.209]]}}, "structure_relaxed_by_dft": {"cubic_cell_side_angstrom": 11.105, "positions_angstrom": {"Al": [[8.434, 9.802, 9.876], [7.04, 9.299, 4.071], [4.328, 8.819, 2.802]], "B": [[1.148, 4.24, 10.173], [1.149, 10.986, 8.283], [2.996, 1.493, 2.63]], "O": [[0.628, 10.179, 2.376], [2.458, 8.115, 6.328], [6.442, 5.161, 3.124], [0.326, 7.884, 1.047], [9.493, 2.142, 0.546], [4.967, 0.72, 0.131], [10.788, 7.698, 9.504], [1.989, 10.647, 9.287], [6.012, 9.072, 7.353], [5.611, 3.234, 0.457], [3.142, 10.685, 6.372], [4.228, 4.979, 4.442], [2.618, 3.01, 5.456], [0.741, 1.171, 8.139], [7.91, 9.342, 5.541], [8.587, 9.347, 8.198], [5.257, 9.397, 4.219], [10.879, 3.462, 2.459], [7.859, 2.248, 6.612], [2.044, 4.852, 2.256], [5.45, 3.605, 8.985], [6.051, 3.194, 4.935], [9.211, 3.801, 4.855], [1.505, 5.548, 10.363], [0.796, 10.03, 7.346], [6.77, 1.399, 1.887], [9.074, 8.695, 0.045], [5.139, 9.562, 1.461], [4.286, 1.908, 2.42], [8.986, 1.842, 3.002], [1.748, 6.129, 7.849], [7.028, 6.405, 0.96], [11.043, 7.25, 6.254], [9.288, 0.155, 10.013], [7.079, 0.844, 4.515], [7.245, 7.872, 2.99], [2.019, 5.657, 5.383], [6.563, 5.724, 5.591], [9.573, 6.137, 0.216], [8.384, 4.698, 7.277], [0.946, 3.462, 0.158], [8.491, 4.259, 1.674], [2.279, 9.62, 0.489], [2.456, 7.962, 9.585], [2.581, 8.274, 2.641], [9.784, 2.591, 9.174], [3.861, 5.743, 9.372], [7.569, 4.584, 10.33], [7.901, 10.339, 2.838], [1.955, 2.167, 2.106], [4.344, 9.672, 9.977], [10.507, 3.04, 6.85], [0.345, 1.058, 4.326], [1.024, 3.693, 8.913], [7.372, 2.011, 9.999], [6.884, 9.923, 10.748], [6.121, 5.917, 8.103], [4.046, 4.62, 6.99], [8.1, 7.262, 7.087], [4.812, 7.081, 2.533], [2.747, 0.36, 3.378], [1.268, 9.763, 4.752], [5.329, 1.083, 6.353]], "Si": [[6.5, 3.361, 10.192], [7.717, 0.84, 3.045], [1.905, 9.635, 6.204], [8.199, 5.349, 0.504], [1.401, 8.941, 1.66], [7.309, 5.868, 7.02], [5.853, 4.728, 4.552], [9.424, 2.967, 1.897], [1.269, 3.59, 1.746], [7.546, 8.843, 7.027], [5.33, 10.244, 0.009], [6.372, 6.61, 2.43], [1.448, 6.808, 6.42], [2.371, 6.397, 9.287], [10.292, 7.579, 10.998], [4.836, 4.975, 8.355], [1.155, 10.981, 3.7], [2.748, 9.457, 10.067], [8.961, 1.684, 10.205], [6.58, 1.85, 5.688], [0.011, 2.592, 8.291], [8.967, 3.464, 6.392], [3.156, 4.502, 5.63], [5.37, 1.831, 1.231]], "Zn": [[10.659, 2.673, 4.466], [3.445, 1.441, 5.957], [7.714, 9.047, 1.362], [10.145, 7.893, 7.759], [3.093, 6.178, 2.901], [5.001, 10.108, 6.17]]}}, "run_times": ["melt and quench on the learned potential PET-MAD-S 1.6 (with VASP's single points, to correct its pressure), 6 runs (99 to 101 atoms): 5,800 to 11,271 s each on 4 vCPUs (AMD EPYC).", "r²SCAN+rVV10 relaxation in VASP, 6 runs (99 to 101 atoms): 873 to 1,822 s each on 16 vCPUs (AMD EPYC).", "r²SCAN response to a field in VASP, 4 runs (99 to 101 atoms): 1,206 to 2,672 s each on 16 vCPUs (AMD EPYC).", "r²SCAN response to a field in VASP (again, by damped steps, as the Born charges had missed their sum rule) (99 atoms): 1,963 s on 16 vCPUs (AMD EPYC).", "r²SCAN+rVV10 force constants in VASP, 4 runs (99 to 101 atoms): 1,097 to 2,436 s each on 16 vCPUs (AMD EPYC).", "r²SCAN+rVV10 elastic constants in VASP, 6 runs (99 to 101 atoms): 1,746 to 3,073 s each on 16 vCPUs (AMD EPYC).", "HSE06 levels in VASP, 4 runs (99 to 101 atoms): 173 to 394 s each on 16 vCPUs (AMD EPYC).", "r²SCAN optical spectrum in VASP, 4 runs (99 to 101 atoms): 478 to 898 s each on 16 vCPUs (AMD EPYC)."]}